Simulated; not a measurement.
{"formula": "GaVF4", "space_group": "C2/c", "property": "magnetic ordering temperature, exchange couplings and magnons", "method": {"name": "r²SCAN+U (U = 1 eV on V) fit to collinear orders' energies, with a classical Monte Carlo", "program": "The DFT code and UppASD 6.0.2", "known_error": "On oxides and fluorides with a U it was mostly too low, and came within a quarter of the measured ordering temperature for 7 of 9 in our first test but only 1 of 11 in a second, where it gave 0.1 to 2 times the measured one, and it was far too high for a ferromagnetic iodide."}, "notes": ["These values belong to the calculated collinear order, which may well not be the real one, and another order would have others.", "The couplings are from the energies of collinear orders, with the relaxed crystal held. 16 runs were made, in cells of up to 24 atoms. The k-meshes have 24 to 60 points.", "The Curie–Weiss temperature is much rougher than an ordering temperature, and can have the wrong sign where couplings compete.", "A coupling's neighbours are the number of such pairs that an atom of its first site has, on average.", "With the same couplings, quantum spins S would have mean-field and Curie–Weiss temperatures (S + 1)/S times as large as these classical ones.", "With a U the couplings and magnons may still be too strong. Classical spins order too low, which can hide that in the temperature.", "The remaining notes are on the crystal's structure and ground state.", "In our tests on five chlorides and bromides, the gap in r²SCAN with a U was up to 1.5 eV too narrow. We have tested no fluoride, whose gap may be several eV too narrow.", "r²SCAN+U can choose the wrong magnetic order, or give one to a crystal that really has none."], "caution": "Some of these results are doubtful; see the notes after them.", "structure": {"cell": {"a": 12.701, "b": 4.925, "c": 5.533, "beta": 106.62}, "sites": [["Ga", "4e", 0, 0.2427, 0.25], ["V", "4c", 0.25, 0.25, 0], ["F", "8f", 0.1053, 0.0995, 0.938], ["F", "8f", 0.206, 0.4458, 0.6677]], "relaxed_in": "r²SCAN+U (U = 1 eV on V)", "starting_structure": "a calculated one from the Alexandria database"}, "values": {"curie_temperature_K": 12, "mean_field_temperature_K": 29, "curie_weiss_temperature_K": 29, "model_keeps_the_order": true, "magnon_bandwidth_meV": 14, "mean_spins_with_what_they_induce_μB": {"V": 2.0}, "chief_couplings": [{"pair": "V–V", "distance_Å": 3.7, "neighbours": 4, "J_meV": 1.81}, {"pair": "V–V", "distance_Å": 7.41, "neighbours": 2, "J_meV": 0.09}]}, "ground_state": {"method": "r²SCAN+U", "program": "dft", "energy_above_hull_meV_per_atom": 111, "magnetic_order": "ferromagnetic", "kind_of_order_is_decided_in_this_method": false}, "notes_on_the_results": {"notes": ["They are fitted to E = −Σ J e·e over pairs of unit vectors, so a positive J favours parallel spins. There are 7 couplings, out to 7.4 Å, which take in those of longer bonds. Of the couplings, 5 are too small to tell from none, and taken as none. The fit misses the energies by 0.03 meV per spin, where those energies span 7.3 meV per spin.", "All of one atom's couplings add up to: V +7.42 meV.", "In the model this order is stable against every small turn, so no spiral, canting or other order lies lower.", "In one direction its order has next to no stiffness, since its layers or chains are hardly coupled or since couplings cancel, and a lone layer or chain of such spins never quite orders. So the Monte Carlo's figure is only an estimate: the temperature at which the order spreads across the finite sample that was simulated, or across one of its layers. Whether and where the real crystal orders would depend on its anisotropy and on quantum fluctuations, which are left out.", "The magnons are from linear spin-wave theory without anisotropy, and some spins twist almost freely, at least in one direction, so no stiffness is given for the long waves.", "The remaining notes are on the crystal's structure and ground state.", "The magnetic order is undecided, since the lowest states are too close to rank with confidence.", "The gap depends on the order: in r²SCAN+U and on the same k-points, another state, with opposed spins and no net moment, has a gap that is 0.07 eV wider."]}, "run_times": {"this_property": ["r²SCAN+U single point, 9 runs (spin-polarised): from 16 s (12 atoms, 60 k-points) to 44 s (24 atoms, 30 k-points) on 4 vCPUs (AMD EPYC), summing to 4.6 min.", "r²SCAN+U single point, 7 runs (24 atoms, spin-polarised): from 16 s (36 k-points) to 28 s (24 k-points) on 16 vCPUs (AMD EPYC), summing to 2.2 min.", "UppASD, classical Heisenberg Monte Carlo temperature scan with the model's ground state and spin waves (2 spins and 6 couplings per cell, supercells of some thousands of spins): 44 s on 16 vCPUs (AMD EPYC).", "Together these used 65 vCPU-minutes."]}}